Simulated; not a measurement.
{"formula": "RbCu2VS4", "space_group": "Ama2", "property": "elastic stiffness", "method": {"name": "r²SCAN, from the stresses under strains of about 1% with the atoms relaxed, at 0 K", "program": "dft", "known_error": "In our tests of r²SCAN on semiconductors and insulators without moments, the bulk modulus was typically 6% from the measured one (167 crystals), and the shear modulus 4%, mostly too high (57)."}, "notes": ["The constants are the independent ones, in Voigt's notation, with x along a and y in the plane of a and b.", "The first three moduli are a polycrystal's, as Hill's means of Reuss's and Voigt's bounds, and they give the sound speeds and the Debye temperature. The hydrostatic bulk modulus is a single crystal's, in the limit of zero pressure. The minimum conductivity is Cahill's estimate of what vibrations alone would carry in the same solid fully disordered, at high temperature, and isn't the crystal's.", "An elastically stable crystal can still have unstable vibrations.", "The remaining notes are on the crystal's structure and ground state.", "r²SCAN puts Cu's and Ag's filled d levels too high, so such a compound's gap is typically 0.6 to 1.1 eV too narrow, and can close."], "caution": "Some of these results are doubtful; see the notes after them.", "values": {"bulk_modulus_GPa": 25.4, "shear_modulus_GPa": 12.8, "young_modulus_GPa": 32.9, "poisson_ratio": 0.28, "elastically_stable": true, "elastic_constants_GPa": {"C11": 43.1, "C12": 12.3, "C13": 11.9, "C22": 33.5, "C23": 15.1, "C33": 90.2, "C44": 14.3, "C55": 11.9, "C66": 5.3}, "density_g_per_cm3": 3.54, "hydrostatic_bulk_modulus_GPa": 23.5, "bulk_modulus_bounds_GPa": [23.5, 27.3], "shear_modulus_bounds_GPa": [10.8, 14.8], "universal_anisotropy_index": 2.0, "bulk_over_shear_modulus": 1.98, "young_moduli_along_x_y_z_GPa": [38.1, 28.4, 82.3], "linear_compressibilities_along_x_y_z_per_TPa": [15.5, 21.7, 5.4], "longitudinal_sound_speed_km_per_s": 3.46, "transverse_sound_speed_km_per_s": 1.9, "mean_sound_speed_km_per_s": 2.12, "debye_temperature_K": 222, "minimum_lattice_thermal_conductivity_W_per_m_K": 0.5}, "structure": {"cell": {"a": 7.404, "b": 18.397, "c": 5.391}, "sites": [["Rb", "4b", 0.25, 0.1826, 0], ["Cu", "4a", 0, 0, 0.2629], ["Cu", "4b", 0.25, 0.396, 0.2464], ["V", "4b", 0.25, 0.3934, 0.7468], ["S", "4b", 0.25, 0.2991, 0.5096], ["S", "4b", 0.25, 0.4927, 0.5137], ["S", "8c", 0.0095, 0.3942, 0.9814]], "relaxed_in": "r²SCAN", "starting_structure": "a measured one from the Crystallography Open Database"}, "ground_state": {"method": "r²SCAN", "program": "dft", "energy_above_hull_meV_per_atom": 0, "magnetic_order": "none"}, "notes_on_the_results": {"notes": ["The crystal is so anisotropic that its polycrystal's shear modulus, and what follows from that, is only a rough guide."]}, "run_times": {"this_property": ["r²SCAN relaxation in a fixed cell for the elastic constants, 7 runs (16 atoms, 48 k-points): from 24 s (1 step) to 4.6 min (5 steps) on 4 vCPUs, summing to 11 min."]}}